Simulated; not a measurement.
{"formula": "LaInS2", "space_group": "R3m", "property": "electric field gradients and quadrupole couplings", "method": {"name": "r²SCAN+rVV10", "program": "dft", "known_error": "In our tests on 74 crystals, 83 quadrupole couplings of various elements lay typically 10% from the measured ones, and within 25% four times in five, though small ones can be far off."}, "notes": ["The gradients are for atoms at rest. Vzz is the tensor's principal value of largest size. A coupling is the size of eQVzz/h, for the isotope's tabulated quadrupole moment Q (Stone, IAEA, INDC(NDS)-0833, 2021). A site's number counts its element's sites in the structure's order.", "Spin–orbit coupling is left out, which can move the gradients at and beside In. In our tests it moved some heavy elements' by next to nothing, and Bi's in Bi₂Se₃ by over half.", "The remaining notes are on the crystal's structure and ground state.", "The gap in r²SCAN+rVV10 is typically 20 to 30% too narrow, by our tests."], "values": {"sites": {"La": {"Vzz_1e21_V_per_m2": 6.57, "asymmetry": 0.0, "isotope": "139La", "quadrupole_coupling_size_MHz": 32.7, "highest_NQR_line_MHz": 7.02}, "In": {"Vzz_1e21_V_per_m2": -3.51, "asymmetry": 0.0, "Vzz_axis": "along c", "isotope": "115In", "quadrupole_coupling_size_MHz": 65.5, "highest_NQR_line_MHz": 10.9}, "S1": {"Vzz_1e21_V_per_m2": 1.24, "asymmetry": 0.0, "isotope": "33S", "quadrupole_coupling_size_MHz": 2.08, "highest_NQR_line_MHz": 1.04}, "S2": {"Vzz_1e21_V_per_m2": -0.134, "asymmetry": 0.0, "isotope": "33S", "quadrupole_coupling_size_MHz": 0.224, "highest_NQR_line_MHz": 0.112}}}, "structure": {"cell": {"a": 4.24, "c": 22.109}, "sites": [["La", "3a", 0, 0, 0], ["In", "3a", 0, 0, 0.1721], ["S", "3a", 0, 0, 0.3976], ["S", "3a", 0, 0, 0.5912]], "relaxed_in": "r²SCAN+rVV10", "starting_structure": "a calculated one from the Alexandria database"}, "ground_state": {"method": "r²SCAN+rVV10", "program": "dft", "energy_above_hull_meV_per_atom": 167, "magnetic_order": "none"}, "notes_on_the_results": {"notes": ["By Löwdin's projections, In's p orbital along the axis of Vzz holds 0.38 electrons, and the two across it 0.29 each on average. These counts move charge from anions to cations, so they compare only between sites with like neighbours, and to about 0.03 electron. In our tests an imbalance of under 0.2 electron followed the gradient poorly."]}, "run_times": {"this_property": ["r²SCAN+rVV10 single point with electric field gradients (4 atoms, 392 k-points): 8 s on 4 vCPUs (AMD EPYC).", "r²SCAN+rVV10 single point (4 atoms, 392 k-points): 9 s on 4 vCPUs (AMD EPYC).", "Together these used 68 vCPU-seconds."]}}